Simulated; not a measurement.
{"formula": "Cs2Pb3Br8", "space_group": "C2/m", "property": "effective masses", "method": {"name": "r²SCAN+rVV10 without spin–orbit coupling or phonons, as the bare bands' conductivity masses, averaged over each edge's carriers at 300 K", "program": "The DFT code and BoltzTraP2 26.3.1"}, "notes": ["A carrier's mass is the harmonic mean over directions.", "The distance to the next band is the least at one k-point, among the states within 0.1 eV of the edge.", "Spin–orbit coupling on its heavy atoms can change the masses markedly.", "Coordinates of k are in the reciprocal axes of the conventional cell.", "The remaining notes are on the crystal's structure and ground state.", "Without spin–orbit coupling, the gap in r²SCAN+rVV10 of a halide of Tl or Pb is typically about 10% too narrow.", "With spin–orbit coupling a gap in r²SCAN+rVV10 is usually too narrow, so it needn't be nearer the real one than the gap without."], "caution": "Some of these results are doubtful; see the notes after them.", "values": {"electron_mass_mₑ": 0.61, "electron_masses_by_direction_mₑ": {"along b": 0.36, "along c": 0.61, "normal to the bc plane": 1.9}, "electron_density_of_states_mass_mₑ": 0.7, "effective_density_of_conduction_states_at_300_K_per_cm3": 1.5e+19, "conduction_bottom_at": "zone-boundary point k = (1, 0, 0)", "distance_to_the_next_conduction_band_eV": 0.7, "hole_mass_mₑ": 7.4, "hole_masses_by_direction_mₑ": {"at 30° from the normal to the ab plane": 5.3, "along b": 6.9, "at 10° from [10−1]": 14}, "hole_density_of_states_mass_mₑ": 8.3, "effective_density_of_valence_states_at_300_K_per_cm3": 6e+20, "valence_top_at": "zone-boundary point k = (1, 0, 0)", "distance_to_the_next_valence_band_eV": 0.0}, "structure": {"cell": {"a": 17.147, "b": 8.809, "c": 7.783, "beta": 107.71}, "sites": [["Cs", "4i", 0.2636, 0, 0.8246], ["Pb", "2a", 0, 0, 0], ["Pb", "4h", 0, 0.2573, 0.5], ["Br", "4i", 0.106, 0, 0.3949], ["Br", "4i", 0.3862, 0, 0.5319], ["Br", "8j", 0.1024, 0.2368, 0.891]], "relaxed_in": "r²SCAN+rVV10", "starting_structure": "a calculated one from the Alexandria database"}, "ground_state": {"method": "r²SCAN+rVV10", "program": "dft", "energy_above_hull_meV_per_atom": 65, "magnetic_order": "none"}, "notes_on_the_results": {"on_the_method": {"known_error": "We have no test on bands as narrow as its holes', whose masses depend strongly on the functional, and whose real carriers often hop as small polarons."}}, "run_times": {"this_property": ["r²SCAN+rVV10 single point with band energies, 5 runs (13 atoms, 24 k-points): from 11 s (bands at 37 k-points) to 46 s (bands at 261 k-points) on 16 vCPUs, summing to 2.5 min.", "BoltzTraP2, band interpolation and Boltzmann transport (13 atoms, 4 bands, 527 irreducible k-points): 5 s on 4 vCPUs (AMD EPYC).", "Together these used 40 vCPU-minutes."]}}